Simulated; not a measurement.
{"formula": "Sc3Pd3Zn2", "space_group": "P6_3/mcm", "property": "orbital make-up of the electronic states", "method": {"name": "r²SCAN, with Löwdin's projections of the states", "program": "our DFT code", "known_error": "In our tests on 61 crystals, our DFT code and VASP agreed within 0.05 eV on a centre and 1 point on a share nine times in ten, but another choice of orbitals often changes a share by 10 to 60% of itself, and typically moves a centre by 0.1 eV, or by 0.3 for an early metal's d and 0.7 for a metal's p."}, "notes": ["Our DFT code projects the states on free atoms' orbitals, made orthogonal by Löwdin's method, and our own script averages over energy, so counts and shares are approximate.", "A shell's centre is the mean energy of the middle 80% of its filled states, over all its element's atoms, and its marks are the means around their 10% and 90% points. Its count includes its share of the bonds, so a formally empty shell has one too.", "In our tests against measurement (in arXiv:1505.05245 and arXiv:2007.11150), r²SCAN put the d states of Zn and Cd 1.6 to 3.2 eV too high.", "Energies are from the Fermi level, and states are counted down to −12 eV, or −17 for Sc 3d and Zn 3d. A shell may have gaps between its marks, so its centre is a mean and needn't be a level. Weight in a distant band can pull a mark far out, and the centre too.", "Densities of states are of both spins, and are converged to about 5%, except beside narrow peaks and in dips. Those at the Fermi level are averaged over about 0.1 eV, so beside a steep edge they take in its tail.", "The rest of the states lies in shells that aren't named, such as most elements' outer s, or in no orbital, as between the atoms. Most metals' empty p shells aren't projected on, so their neighbours' counts and shares take in part of that weight.", "The d shell of Sc is wide enough to take in part of the neighbours' states, so its weight in the filled states and at the Fermi level can be too high."], "values": {"filled_shells": {"Sc 3d": {"electrons_per_atom": 1.8, "centre_eV": -1.93, "lower_mark_eV": -4.6, "upper_mark_eV": -0.1}, "Pd 4d": {"electrons_per_atom": 9.4, "centre_eV": -3.65, "lower_mark_eV": -4.7, "upper_mark_eV": -2.6}, "Zn 3d": {"electrons_per_atom": 10.0, "centre_eV": -7.35, "lower_mark_eV": -7.7, "upper_mark_eV": -6.9}}, "states_at_the_fermi_level_per_eV_per_atom": 0.83, "mean_states_per_eV_per_atom_in_ranges_from_the_fermi_level": {"−1.5 to 0 eV": 0.51, "−0.3 to 0 eV": 0.68, "0 to 0.3 eV": 0.76, "0 to 1.5 eV": 0.66}, "shares_at_the_fermi_level_percent": {"Sc 3d": 61, "Pd 4d": 7, "the rest": 31}, "states_at_the_fermi_level_per_eV_per_atom_of_its_element": {"Sc 3d": 1.36, "Pd 4d": 0.16, "Zn 3d": 0.011}}, "structure": {"cell": {"a": 7.837, "c": 5.273}, "sites": [["Sc", "6g", 0.2615, 0, 0.25], ["Pd", "6g", 0.6036, 0, 0.25], ["Zn", "4d", "1/3", "2/3", 0]], "relaxed_in": "r²SCAN", "starting_structure": "a calculated one from the Alexandria database"}, "ground_state": {"method": "r²SCAN", "program": "our DFT code", "energy_above_hull_meV_per_atom": 77, "magnetic_order": "none"}, "notes_on_the_results": {"notes": ["Within 1.5 eV of the Fermi level the density of states, per eV and atom and averaged over about 0.1 eV, is highest (1.51) at the upper end of that range. Within 1.5 eV of the Fermi level it is lowest (0.37) at −0.60 eV."]}, "run_times": {"this_property": ["Our DFT code, r²SCAN single point with density of states (16 atoms, 252 k-points, 1,300-point k-mesh for the density of states): 14 s on 16 vCPUs (AMD EPYC)."]}}